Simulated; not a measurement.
{"formula": "BaP3", "space_group": "C2/m", "property": "point defect", "of": {"defect": "O on P's site", "site": ["P", "8j", 0.0839, 0.2669, 0.7095]}, "method": {"name": "r²SCAN+rVV10 supercell at one k-point, searched from several starting structures in PBEsol, corrected for its size, and set against HSE06's band edges", "program": "VASP 6.6.1, with our DFT code for the band edges and the permittivity, and pydefect 0.10.1 for the correction", "known_error": "Twenty donors' levels were 0.15 eV from measured ones on average, but the seven deeper than 0.1 eV were 0.4 off and the worst 1.4; formation energies were 0.5 eV off for Schottky and Frenkel pairs, nearly all in halides, and a like calculation of neutral oxygen vacancies was 0.8 eV off."}, "notes": ["O₂ is taken as no richer than at 1000 K and 1 bar, and all else is at 0 K.", "Only the nearest neighbours are listed, so longer bonds may be left out."], "caution": "Some of these results are doubtful; see the notes after them.", "structure": {"cell": {"a": 11.673, "b": 7.664, "c": 4.764, "beta": 112.63}, "sites": [["Ba", "4i", 0.1729, 0, 0.3139], ["P", "4i", 0.4079, 0, 0.0194], ["P", "8j", 0.0839, 0.2669, 0.7095]], "relaxed_in": "r²SCAN+rVV10", "starting_structure": "a calculated one from the Materials Project"}, "values": {"host_band_gap_eV": 1.17, "stable_charges": [1, -1], "further_charges_may_be_stable": true, "transition_levels": [{"charges": "+1/-1", "above_valence_band_eV": 0.74, "below_conduction_band_eV": 0.43}], "formation_energy_with_fermi_level_at_valence_band_top_eV": {"+1": 1.8, "-1": 3.27}, "formation_energy_with_fermi_level_in_mid_gap_eV": 2.38, "growth_for_these_energies": {"favours_the_defect": "most", "chemical_potentials_from_elements_at_0_K_eV": {"O": -4.26, "P": -0.35}, "in_equilibrium_with": ["solid BaP₂ from the Materials Project", "solid Ba₃(PO₄)₂ from the Materials Project"]}}, "ground_state": {"method": "r²SCAN+rVV10", "program": "our DFT code", "energy_above_hull_meV_per_atom": 0, "magnetic_order": "none"}, "notes_on_the_results": {"notes": ["Charges from +1 to −1 were calculated, in a supercell of 48 atoms whose images lie 9.5 Å apart. There, at one mean-value k-point, away from Γ, VASP relaxed ten defect structures with PBEsol, and then, with r²SCAN+rVV10, the best at each charge that the defect held. A relaxation stops, often at its first step in the second functional, once it is predicted to gain under 4 meV more in the first or 8 meV in the second, and that gain is counted. One that runs out of steps may have up to 50 meV left. The size correction (after Kumagai and Oba) uses a static permittivity of 12.2 to 15.1 by axis. Of two sites it is on the one that is lowest at a charge of +1, by 1.11 eV in PBEsol. Its other charges were started only there, and on another site its levels may differ.", "Aligned by the mean electrostatic potential, HSE06's valence-band top lies 0.28 eV below r²SCAN+rVV10's, and its conduction-band bottom 0.18 eV above r²SCAN+rVV10's, whose gap is 0.71 eV with the supercell's settings. Unless it is said below, a deep level stays put while those edges move, so its depth changes by that edge's shift.", "The level (+1/−1) is where those two charges cross, but the charge 0 may be stable between them, since not every starting structure settled in the search for a distortion that traps its electron. The charge of −1 may not be stable at all, since the state at a charge of 0 may lie lower.", "At a charge of +1, it has 2 P at 1.70 to 1.75 Å, where P had 2 P at 2.19 Å, and lies 0.4 Å off the site. At a charge of −1, it has 1 P at 1.63 Å, where P had 2 P at 2.19 Å, and lies 0.9 Å off the site.", "Not every starting structure settled in the search for a distortion that traps an electron at a charge of +1, so a lower state at a charge of 0 may have been missed.", "These further numbers aren't settled. A state at a charge of 0 isn't counted, since a carrier might trap itself more deeply. If it is counted, then by r²SCAN+rVV10's own states, at +1, 0 and −1, the metastable (+1/0) lies 0.42 eV below the conduction-band bottom.", "The remaining notes are on the crystal's structure and ground state.", "At its size, the gap in r²SCAN+rVV10 is typically 20 to 40% too narrow, by our tests, and can be under half the real one."]}, "run_times": {"this_property": ["Our DFT code, r²SCAN single point, 2 runs (8 atoms): 3 s (45 k-points) and 5 s (192 k-points) on 4 vCPUs (AMD EPYC).", "Our DFT code, r²SCAN single point with band energies (8 atoms, 120 k-points, bands at 188 k-points): 5 s on 16 vCPUs (AMD EPYC).", "Our DFT code, r²SCAN single point with band energies, 4 runs (8 atoms): from 4 s (120 k-points, bands at 17 k-points) to 5 s (96 k-points, bands at 4 k-points) on 4 vCPUs (AMD EPYC), summing to 19 s.", "Our DFT code, HSE06 single point with band energies (8 atoms, 90 k-points, bands at 4 k-points): 1.9 min on 16 vCPUs (Intel Xeon).", "Our DFT code, r²SCAN DFPT Γ-point phonons, permittivity and Born charges with their ground state (8 atoms, 120 k-points, further k-points of its own for the field's response): 40 s on 16 vCPUs (Intel Xeon).", "pydefect, finite-size charge corrections, 9 runs: 2 to 3 s each on 4 vCPUs, summing to 19 s.", "Its runs, timed or not, include those on the perfect crystal, and any on an element, but not those behind its hull of competing phases."]}}